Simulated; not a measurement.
{"formula": "MgFe2O5", "space_group": "Cmcm", "property": "altermagnetism and spin splitting", "method": {"name": "r²SCAN+U (U = 2.5 eV on Fe)", "program": "dft", "known_error": "Its classing of a given order agreed with a second analysis for all 137 antiferromagnets in our tests, so it is as sure as the calculated order and structure."}, "notes": ["The remaining notes are on the crystal's structure and ground state.", "In our tests on oxides, the gap in r²SCAN with a U missed measured ones by 0.5 eV on average, and was about as often too wide as too narrow.", "r²SCAN+U can choose the wrong magnetic order, or give one to a crystal that really has none."], "caution": "The crystal's structure or ground state is in some doubt; see the notes after the results.", "structure": {"cell": {"a": 3.943, "b": 9.425, "c": 9.483}, "sites": [["Mg", "4c", 0, 0.2088, 0.25], ["Fe", "8f", 0, 0.1389, 0.5582], ["O", "4c", 0, 0.7818, 0.25], ["O", "8f", 0, 0.0446, 0.1146], ["O", "8f", 0, 0.3095, 0.0537]], "relaxed_in": "r²SCAN+U (U = 2.5 eV on Fe)", "starting_structure": "a calculated one from the Alexandria database"}, "values": {"is_altermagnet": false, "largest_spin_moment_within_a_sphere_μB": 3.26, "best_other_order_less_best_altermagnet_meV_per_magnetic_atom": -94}, "ground_state": {"method": "r²SCAN+U", "program": "dft", "energy_above_hull_meV_per_atom": 156, "magnetic_order": "antiferromagnetic"}, "notes_on_the_results": {"notes": ["In the calculated order, spins are opposed in all of the Fe–Fe pairs at 2.84 Å and in half at 3.08 Å. The real crystal's pattern can be another.", "It isn't an altermagnet, since a translation takes one spin's atoms to the other's, which makes the two spins' bands the same at every k-point. Of the orders that were searched, the best altermagnet lies 94 meV per Fe higher. That compares the best order of each sort on the structure and k-points of the search's rougher runs, and so leaves out what each gains by relaxing.", "The remaining notes are on the crystal's structure and ground state.", "In its magnetic order, a distortion shifts atoms by up to 0.01 Å, which is averaged out in the structure that is given."]}}